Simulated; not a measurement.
{"formula": "MnCrF4", "space_group": "P2_1/c", "property": "effective masses", "method": {"name": "r²SCAN+U without spin–orbit coupling or phonons, as the bare bands' conductivity masses, averaged over each edge's carriers at 300 K", "program": "The DFT code and BoltzTraP2 26.3.1"}, "notes": ["A carrier's mass is the harmonic mean over directions.", "The distance to the next band is the least at one k-point, among the states within 0.1 eV of the edge.", "The moments are held in their order, which a real crystal may have lost at 300 K. Another order, even of nearly the same energy, can halve or double a heavy mass.", "These masses can depend strongly on the U, and with the same U two codes differed by a quarter in one of our tests. Real carriers in such a crystal may hop as small polarons, which are left out.", "Coordinates of k are in the reciprocal axes of the conventional cell.", "The remaining notes are on the crystal's structure and ground state.", "In our tests on five chlorides and bromides, the gap in r²SCAN with a U was up to 1.5 eV too narrow. We have tested no fluoride, whose gap may be several eV too narrow.", "r²SCAN+U can choose the wrong magnetic order, or give one to a crystal that really has none."], "caution": "Some of these results are doubtful; see the notes after them.", "values": {"electron_mass_mₑ": 0.89, "electron_masses_by_direction_mₑ": {"at 18° from the normal to the bc plane": 0.73, "along b": 0.97, "at 18° from c": 1.1}, "electron_density_of_states_mass_mₑ": 0.85, "effective_density_of_conduction_states_at_300_K_per_cm3": 2e+19, "conduction_bottom_at": "Γ", "distance_to_the_next_conduction_band_of_its_spin_eV": 0.36, "hole_mass_mₑ": 13, "hole_masses_by_direction_mₑ": {"at 12° from [101]": 6.2, "along b": 30, "at 16° from [10−1]": 33}, "hole_density_of_states_mass_mₑ": 15, "effective_density_of_valence_states_at_300_K_per_cm3": 1.5e+21, "valence_top_at": "zone-boundary point k = (0.5, 0, −0.5)", "distance_to_the_next_valence_band_of_its_spin_eV": 0.87}, "structure": {"cell": {"a": 5.697, "b": 4.83, "c": 6.037, "beta": 109.39}, "sites": [["Mn", "2a", 0, 0, 0], ["Cr", "2d", 0.5, 0, 0.5], ["F", "4e", 0.1633, 0.186, 0.3437], ["F", "4e", 0.3364, 0.7068, 0.6189]], "relaxed_in": "r²SCAN+U (U = 1.7 eV on Mn and 1 eV on Cr)", "starting_structure": "a calculated one from the Alexandria database"}, "ground_state": {"method": "r²SCAN+U", "program": "dft", "energy_above_hull_meV_per_atom": 15, "magnetic_order": "antiferromagnetic"}, "notes_on_the_results": {"notes": ["The remaining notes are on the crystal's structure and ground state.", "The lowest calculated mixture of competing phases rests on the fitted energy of Cr, with which that metal's compounds are usually off by 0.1 eV for each of its atoms, and seldom by over 0.3. Alloys and other metal-rich compounds of Cr are left out in r²SCAN+U, and one of them might lower the mixture."], "on_the_method": {"known_error": "We have no test on magnets or on bands as narrow as its holes', whose masses depend strongly on the functional and the U, and whose real carriers often hop as small polarons."}}, "run_times": {"this_property": ["r²SCAN+U single point with band energies, 5 runs (12 atoms, 240 k-points, spin-polarised): from 23 s (bands at 170 k-points) to 33 s (bands at 250 k-points) on 16 vCPUs (AMD EPYC), summing to 2.4 min.", "BoltzTraP2, band interpolation and Boltzmann transport (12 atoms, 6 bands, 688 irreducible k-points): 11 s on 4 vCPUs (Intel Xeon).", "Together these used 39 vCPU-minutes."]}}